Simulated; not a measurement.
{"formula": "MgPd5P2", "space_group": "Immm", "property": "plasma frequency and Fermi velocity", "method": {"name": "r²SCAN", "program": "The DFT code and BoltzTraP2 26.3.1", "known_error": "In our tests on 28 metals, its plasma frequencies missed the measured ones by 13% in the median and were mostly too high, most of all in the magnets Fe and FeSn, at 1.7 and 2.6 times the measured."}, "notes": ["BoltzTraP2 interpolated the bands from 766 irreducible k-points. The sums over the Fermi surface are at 300 K, without spin–orbit coupling. The plasma frequency is Drude's, unscreened. All electrons are taken to have one mean free path λ, which isn't calculated. Correlations that make electrons heavier are left out."], "structure": {"cell": {"a": 3.774, "b": 5.968, "c": 11.204}, "sites": [["Mg", "2a", 0, 0, 0], ["Pd", "2d", 0.5, 0, 0.5], ["Pd", "8l", 0, 0.2468, 0.3574], ["P", "4j", 0.5, 0, 0.2954]], "relaxed_in": "r²SCAN", "starting_structure": "a calculated one from the Alexandria database"}, "values": {"plasma_frequency_eV": 4.24, "rms_fermi_velocity_1e5_m_per_s": 5.41, "resistivity_times_mean_free_path_1e-16_ohm_m2": 15.6, "lowest_plasma_frequency_eV": 3.82, "highest_plasma_frequency_eV": 4.64, "resistivity_times_mean_free_path_along_best_axis_1e-16_ohm_m2": 13.7, "resistivity_times_mean_free_path_along_worst_axis_1e-16_ohm_m2": 18.2}, "ground_state": {"method": "r²SCAN", "program": "dft", "energy_above_hull_meV_per_atom": 89, "magnetic_order": "none"}, "notes_on_the_results": {"notes": ["The plasma frequency is 4.64 eV along c, 4.23 along a and 3.82 along b, with a root mean square of 4.24. On their own k-mesh, these sums have 0.37 states per eV and atom at the Fermi level.", "The resistivity times λ is 13.7 × 10⁻¹⁶ Ω m² along c, 15.5 along a and 18.2 along b, with a harmonic mean of 15.6."]}, "run_times": {"this_property": ["r²SCAN single point with band energies (8 atoms, 432 k-points, bands at 112 k-points): 17 s on 4 vCPUs (Intel Xeon).", "r²SCAN single point with band energies, 4 runs (8 atoms, 432 k-points): from 9 s (bands at 290 k-points) to 17 s (bands at 766 k-points) on 16 vCPUs (AMD EPYC), summing to 50 s.", "BoltzTraP2, band interpolation and Boltzmann transport, 3 runs (8 atoms, 5 bands): from 6 s (112 irreducible k-points) to 9 s (766 irreducible k-points) on 4 vCPUs (Intel Xeon), summing to 22 s.", "Together these used 16 vCPU-minutes."]}}